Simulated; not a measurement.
{"formula": "TaMo", "space_group": "Pm-3m", "property": "Bader charges", "method": {"name": "r²SCAN, with Bader's analysis of the density", "program": "our DFT code", "known_error": "In our tests on over 100 crystals, our DFT code's and VASP's mean charges of an element differed by 0.01 e in the median, and by about 0.3 e at most, in perchlorates, where our DFT code's match a calculation with all the electrons."}, "notes": ["A Bader charge is not an oxidation state: in a salt it's usually smaller, and in an alloy it also counts how the atoms share the space.", "Our own script averages the atoms' charges, and gives any maximum of the density on a bond between two like atoms of a non-metal or metalloid to those atoms.", "Electrons between the atoms, as in an electride, count as an atom's unless the density has a maximum there.", "The values leave out spin–orbit coupling."], "structure": {"cell": {"a": 3.215}, "sites": [["Ta", "1a", 0, 0, 0], ["Mo", "1b", 0.5, 0.5, 0.5]], "relaxed_in": "r²SCAN", "starting_structure": "a calculated one from the Open Quantum Materials Database"}, "values": {"mean_charges_e": {"Ta": 0.56, "Mo": -0.56}, "mean_basin_volumes_Å3": {"Ta": 15.5, "Mo": 17.8}}, "ground_state": {"method": "r²SCAN", "program": "our DFT code", "energy_above_hull_meV_per_atom": 0, "magnetic_order": "none"}, "run_times": {"this_property": ["Our DFT code, r²SCAN single point with Bader charges (2 atoms, 6,912 k-points): 8 s on 4 vCPUs (AMD EPYC)."]}}